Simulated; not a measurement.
{"formula": "Ag2AuSbS4", "space_group": "Pmn2_1", "property": "refractive index and optical absorption", "method": {"name": "r²SCAN by independent particles, moved to HSE06's gap, without excitons, local fields, phonons or spin–orbit coupling", "program": "dft", "known_error": "In our tests on 54 crystals with direct gaps over 1.2 eV, it missed the refractive index measured below the gap by 3% on average, while Abbe numbers were about a quarter too high, and absorption near the edge was often only half the measured."}, "notes": ["Local fields, which are strong in a molecule or a molecular ion, would lower the index most along its bonds, and can halve the birefringence. If p, d or f levels of Au and Sb form a band edge, spin–orbit coupling mixes them, which can shrink the spread between polarisations.", "The onsets share the error of HSE06's gap. In our tests on 80 compounds of Cu or Ag, HSE06 missed the measured gap by 0.35 eV on average, and was usually too narrow.", "The remaining notes are on the crystal's structure and ground state.", "r²SCAN puts Cu's and Ag's filled d levels too high, so such a compound's gap is typically 0.6 to 1.1 eV too narrow, and can close."], "caution": "Some of these results are doubtful; see the notes after them.", "structure": {"cell": {"a": 7.92, "b": 7.281, "c": 6.639}, "sites": [["Ag", "4b", 0.2748, 0.2136, 0], ["Au", "2a", 0, 0.794, -0.0907], ["Sb", "2a", 0, 0.3299, 0.5019], ["S", "2a", 0, 0.3578, 0.8514], ["S", "2a", 0, 0.6056, 0.3158], ["S", "4b", 0.2189, 0.13, 0.3688]], "relaxed_in": "r²SCAN", "starting_structure": "a calculated one from the Alexandria database"}, "values": {"refractive_index_at_long_wavelengths": 2.79, "electronic_permittivity": 7.8, "refractive_index_at_589_nm": 3.16, "refractive_index_at_589_nm_by_polarisation": {"along a": 2.56, "along b": 3.36, "along c": 3.5}, "birefringence_at_long_wavelengths": 0.102, "birefringence_at_589_nm": 0.942, "abbe_number": null, "onset_of_direct_absorption_at_1_per_μm_eV": 1.55, "onset_above_band_gap_eV": 0.06, "onset_of_direct_absorption_at_10_per_μm_eV": 2.3, "direct_absorption_at_589_nm_per_μm": 7.7, "efficiency_of_an_ideal_solar_cell_0.5_μm_thick_by_direct_absorption_percent": 29.4}, "ground_state": {"method": "r²SCAN", "program": "dft", "energy_above_hull_meV_per_atom": 85, "magnetic_order": "none"}, "notes_on_the_results": {"notes": ["Every transition is moved up by 0.61 eV, which makes the least direct gap 1.52 eV, as in HSE06. The band gap in HSE06 is 1.49 eV, and without phonons nothing is absorbed between the two.", "The transition across r²SCAN's least direct gap, at Γ, is allowed: its Kane energy 2|p|²/m is 1.13 eV, as a mean over polarisations (3.4 along a, 0.00 along b and 0.00 along c).", "Some polarisation reaches 1 per μm at 1.52 eV, and at 1.94 eV all of them do, a spread of 0.42 eV. By axis, it is first reached at 1.52 eV along a, 1.92 eV along b and 1.94 eV along c.", "Up to 9 eV, the mean ε₂, smoothed by 0.1 eV, has peaks of 6.4 at 2.6 eV, 8.2 at 4.8 eV and 6.6 at 7.5 eV.", "Light of 589 nm lies above the direct gap, so the index there is the real part of a complex one, which we haven't tested and which can change fast with the wavelength. The mean index rises by 0.2222 from 656 to 486 nm, for an Abbe number of 9.7, which doesn't count, since the crystal absorbs at or near those wavelengths.", "Sunlight (AM1.5G) offers 29.4 mA/cm² above the band gap of 1.49 eV, of which a film 500 nm thick on a mirror, with no reflection at its front, absorbs 26.9. With only the radiative loss of a perfect absorber with that gap, a film's efficiency would be 29.4%.", "The remaining notes are on the crystal's structure and ground state.", "The crystal's relaxation moved far from the starting structure."]}, "run_times": {"this_property": ["HSE06 single point with band energies (16 atoms, 54 k-points, bands at 8 k-points): 50 s on 16 vCPUs (AMD EPYC).", "r²SCAN single point with independent-particle optics (16 atoms, 96 k-points, 48-point k-mesh for the optics, 167 bands, k·p interpolation between the k-points): 1.8 min on 4 vCPUs (AMD EPYC).", "r²SCAN single point with independent-particle optics (16 atoms, 96 k-points, 1 k-point for the optics, 24 empty bands): 60 s on 4 vCPUs (AMD EPYC).", "Together these used 24 vCPU-minutes."]}}